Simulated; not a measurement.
{"formula": "RbLiSO4", "space_group": "P2_1/c", "property": "spin–orbit splittings at the band edges", "method": {"name": "r²SCAN with spin–orbit coupling", "program": "dft", "known_error": "In our tests on 11 semiconductors with no atom heavier than tellurium, r²SCAN's split-off energies were typically 5% under the measured ones (in Carrier and Wei, arXiv:cond-mat/0403409), while its gaps are usually too narrow, and its spin splittings have had only one test against measurement (Sakano et al., arXiv:1205.3005)."}, "notes": ["The bands, and so the gap, were made self-consistent with spin–orbit coupling, with no atom moved.", "The crystal has an inversion, which with time reversal keeps every level twofold, so no band's spins are split.", "Coordinates of k are in the reciprocal axes of the conventional cell.", "The remaining notes are on the crystal's structure and ground state.", "The gap in r²SCAN is typically 20 to 30% too narrow, by our tests."], "structure": {"cell": {"a": 5.278, "b": 8.757, "c": 10.483, "beta": 119.88}, "sites": [["Rb", "4e", 0.0035, 0.0054, 0.2705], ["Li", "4e", 0.3343, 0.6804, 0.591], ["S", "4e", 0.3293, 0.2051, 0.076], ["O", "4e", 0.0444, 0.2353, 0.5503], ["O", "4e", 0.335, 0.0375, 0.0908], ["O", "4e", 0.3673, 0.2476, 0.9495], ["O", "4e", 0.4295, 0.7279, 0.788]], "relaxed_in": "r²SCAN", "starting_structure": "a measured one from the Crystallography Open Database"}, "values": {"r²SCAN_gap_without_the_coupling_eV": 6.11, "r²SCAN_gap_with_the_coupling_eV": 6.11, "valence_top_at": "zone-boundary point k = (0.5, 0, 0)", "conduction_bottom_at": "Γ", "valence_spin_splitting_meV": 0, "valence_spin_splitting_coefficient_α_eV_Å": 0, "conduction_spin_splitting_meV": 0, "conduction_spin_splitting_coefficient_α_eV_Å": 0}, "ground_state": {"method": "r²SCAN", "program": "dft", "energy_above_hull_meV_per_atom": 0, "magnetic_order": "none"}, "notes_on_the_results": {"notes": ["Without the coupling, neither edge is a threefold level that lies clear of the other bands, so no split-off energy is given."]}, "run_times": {"this_property": ["r²SCAN+SOC single point with band energies (28 atoms, 24 k-points, with a search for the band edges over many further k-points): 22 s on 16 vCPUs (AMD EPYC)."]}}